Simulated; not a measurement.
{"formula": "CsNaH2", "space_group": "P4/nmm", "property": "Bader charges", "method": {"name": "r²SCAN, with Bader's analysis of the density", "program": "our DFT code", "known_error": "In our tests on over 100 crystals, our DFT code's and VASP's mean charges of an element differed by 0.01 e in the median, and by about 0.3 e at most, in perchlorates, where our DFT code's match a calculation with all the electrons."}, "notes": ["A Bader charge is not an oxidation state: in a salt it's usually smaller, and in an alloy it also counts how the atoms share the space.", "Our own script averages the atoms' charges, and gives any maximum of the density on a bond between two like atoms of a non-metal or metalloid to those atoms.", "The remaining notes are on the crystal's structure and ground state.", "The gap in r²SCAN is typically 20 to 30% too narrow, by our tests."], "structure": {"origin_choice": 2, "cell": {"a": 4.501, "c": 8.905}, "sites": [["Cs", "2c", 0.25, 0.25, 0.3181], ["Na", "2c", 0.25, 0.25, 0.9196], ["H", "2a", 0.75, 0.25, 0], ["H", "2c", 0.25, 0.25, 0.6669]], "relaxed_in": "r²SCAN", "starting_structure": "a calculated one, made by putting other elements into a structure from the Materials Project or the Crystallography Open Database and relaxing it with the learned potential PET-OMat"}, "values": {"mean_charges_e": {"Cs": 0.76, "Na": 0.82, "H": -0.79}, "mean_basin_volumes_Å3": {"Cs": 41.3, "Na": 10.2, "H": 19.2}}, "ground_state": {"method": "r²SCAN", "program": "our DFT code", "energy_above_hull_meV_per_atom": 2, "magnetic_order": "none"}, "run_times": {"this_property": ["Our DFT code, r²SCAN single point with Bader charges (8 atoms, 192 k-points): 8 s on 4 vCPUs (Intel Xeon)."]}}